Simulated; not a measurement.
{"formula": "CePuCl5", "space_group": "P2_1/m", "property": "magnetic ground state among collinear orders", "method": {"name": "r²SCAN+rVV10", "program": "dft", "known_error": "On compounds of Ce, Yb and the actinides in our tests, it told rightly whether a magnet has a net moment or is an antiferromagnet in 29 of 41, and gave moments to 30 of 43 that have no magnetic order."}, "notes": ["The moments are spins alone, and a site's is that within a sphere whose radius is about 0.4 of its atom's shortest bond.", "r²SCAN leaves the 4f electron of trivalent Ce at the Fermi level, which can make an insulator a metal. A partly filled 4f shell has several states in r²SCAN, and a calculation can end in one that is up to 0.1 eV per atom above the lowest.", "A partly filled 5f shell has several states in r²SCAN, and a calculation can end in one that is up to 0.1 eV per atom above the lowest, with another gap and another ranking of the magnetic orders.", "The moments on plutonium are the spins alone, without the orbital moment, which opposes the spin and is usually as large or larger. The real moments on plutonium, and their order, may be quite different, or they may vanish. With five 5f electrons plutonium's real moment is about 1 μB at most, and with six it is zero, so a larger spin here doesn't mean a larger real moment.", "r²SCAN puts the filled 5f levels of plutonium too high and the empty ones too low, so the real gap may be much wider than r²SCAN's, as it was by 1.5 to 2 eV in our tests of three dioxides.", "The moment on Ce is the spin alone, without the orbital moment, which opposes the spin and is usually larger."], "caution": "Some of these results are doubtful; see the notes after them.", "values": {"magnetic_order": "ferromagnetic", "kind_of_order_is_decided_in_this_method": true, "net_moment_μB_per_formula_unit": 7.0, "magnetisation_T": 0.43, "site_moments_μB": {"Ce": 1.17, "Pu": 5.14}}, "structure": {"cell": {"a": 7.285, "b": 4.087, "c": 12.669, "beta": 87.52}, "sites": [["Ce", "2e", 0.067, 0.25, 0.159], ["Pu", "2e", 0.561, 0.25, 0.6576], ["Cl", "2e", 0.1758, 0.25, 0.772], ["Cl", "2e", 0.1537, 0.25, 0.3755], ["Cl", "2e", 0.4528, 0.25, 0.1784], ["Cl", "2e", 0.6569, 0.25, 0.4327], ["Cl", "2e", 0.8099, 0.25, 0.9853]], "relaxed_in": "r²SCAN+rVV10", "starting_structure": "a calculated one from the Alexandria database"}, "ground_state": {"method": "r²SCAN+rVV10", "program": "dft", "energy_above_hull_meV_per_atom": 34}, "notes_on_the_results": {"notes": ["By their coarse meshes of k-points, the list's energies can be several meV off.", "The crystal's strongest bonds, judged by their lengths, formed layers before its relaxation, and now form a three-dimensional network.", "This is the lowest state found from 24 collinear starts. The list's distances and energies, per Ce or Pu atom, are from rougher runs with fewer k-points, on the structure relaxed from parallel spins. With the two compared states relaxed and with the full k-points, the best other state lies 15.5 meV per Ce or Pu atom higher. The list leaves out further states, from +8.9 up.", "Its bands and formation energy have no values with spin–orbit coupling, since the further runs for that didn't find the crystal's gap again, even without the coupling.", "The sizes of their spin moments in μB with the coupling, and in brackets without it, are: Ce 1.16 (1.17), Pu 4.94 (5.14), net 6.84 (7.00) per formula unit."]}}